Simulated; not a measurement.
{"formula": "Rb2KCaCl5", "space_group": "Immm", "property": "orbital make-up of the electronic states", "method": {"name": "r²SCAN+rVV10, with Löwdin's projections of the states", "program": "our DFT code", "known_error": "In our tests on 61 crystals, our DFT code and VASP agreed within 0.05 eV on a centre and 1 point on a share nine times in ten, but another choice of orbitals often changes a share by 10 to 60% of itself, and typically moves a centre by 0.1 eV, or by 0.3 for an early metal's d and 0.7 for a metal's p."}, "notes": ["Our DFT code projects the states on free atoms' orbitals, made orthogonal by Löwdin's method, and our own script averages over energy, so counts and shares are approximate.", "A shell's centre is the mean energy of the middle 80% of its filled states, over all its element's atoms, and its marks are the means around their 10% and 90% points. Its count includes its share of the bonds, so a formally empty shell has one too.", "Energies are from the valence-band top, and states are counted down to −17 eV. A shell may have gaps between its marks, so its centre is a mean and needn't be a level. Weight in a distant band can pull a mark far out, and the centre too.", "The shares of the highest filled and the lowest empty state are means over any states that are degenerate with them. Those within 0.3 eV can differ, since a flatter band nearby can outweigh that state.", "The empty d shell of Ca is projected on for the shares, and not for the counts.", "The d shell of Ca is wide enough to take in part of the neighbours' states, so its weight in the filled states can be too high.", "These states are calculated without spin–orbit coupling, which would split Rb 4p.", "The remaining notes are on the crystal's structure and ground state.", "The gap of a halide in r²SCAN+rVV10 is typically 25 to 35% too narrow, by our tests."], "caution": "Some of these results are doubtful; see the notes after them.", "values": {"filled_shells": {"Rb 4p": {"electrons_per_atom": 6.0, "centre_eV": -8.66, "lower_mark_eV": -8.7, "upper_mark_eV": -8.6}, "K 3p": {"electrons_per_atom": 6.0, "centre_eV": -12.24, "lower_mark_eV": -12.3, "upper_mark_eV": -12.2}, "Cl 3p": {"electrons_per_atom": 5.8, "centre_eV": -0.99, "lower_mark_eV": -2.0, "upper_mark_eV": -0.3}}, "shares_within_0.3_eV_of_the_valence_band_top_percent": {"Cl 3p": 99, "the rest": 1}, "shares_within_0.3_eV_of_the_conduction_band_bottom_percent": {"Cl 3p": 2, "Ca 3d": 1, "the rest": 97}, "shares_of_the_highest_filled_state_percent": {"Cl 3p": 99, "Ca 3d": 1, "the rest": 1}, "shares_of_the_lowest_empty_state_percent": {"Ca 3d": 1, "the rest": 99}}, "structure": {"cell": {"a": 5.168, "b": 7.435, "c": 15.597}, "sites": [["Rb", "4i", 0, 0, 0.2933], ["K", "2b", 0, 0.5, 0.5], ["Ca", "2d", 0.5, 0, 0.5], ["Cl", "2c", 0.5, 0.5, 0], ["Cl", "8l", 0, 0.2469, 0.1251]], "relaxed_in": "r²SCAN+rVV10", "starting_structure": "a calculated one from the Alexandria database"}, "ground_state": {"method": "r²SCAN+rVV10", "program": "our DFT code", "energy_above_hull_meV_per_atom": 74, "magnetic_order": "none"}, "notes_on_the_results": {"notes": ["The highest energy at which Rb 4p holds most of the states is −8.55 eV, and the next band begins 5.75 eV above that. The highest energy at which K 3p holds most of the states is −12.15 eV, and the next band begins 3.40 eV above that.", "The rest of the states lies in shells that aren't named, such as most elements' outer s, or in no orbital, as between the atoms. At the conduction-band bottom it is so large that the named shells are a poor description. Most metals' empty p shells aren't projected on, so their neighbours' counts and shares take in part of that weight."]}, "run_times": {"this_property": ["Our DFT code, r²SCAN+rVV10 single point with density of states, 2 runs (9 atoms, 5×5×5 k-mesh, 12×12×12 k-mesh for the density of states): 42 to 44 s each on 16 vCPUs (Intel Xeon).", "Of these, the runs added for the analysis of the shells (methods run: r²SCAN+rVV10) used 12 vCPU-minutes.", "Of these, the runs added for the analysis of the band edges (methods run: r²SCAN+rVV10) used 11 vCPU-minutes.", "A calculation may also rest on runs that weren't added for it."]}}